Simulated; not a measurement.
{"formula": "Li2Pd2Cd2InSn", "space_group": "P-4m2", "property": "orbital make-up of the electronic states", "method": {"name": "r²SCAN, with Löwdin's projections of the states", "program": "our DFT code", "known_error": "In our tests on 61 crystals, our DFT code and VASP agreed within 0.05 eV on a centre and 1 point on a share nine times in ten, but another choice of orbitals often changes a share by 10 to 60% of itself, and typically moves a centre by 0.1 eV, or by 0.3 for an early metal's d and 0.7 for a metal's p."}, "notes": ["Our DFT code projects the states on free atoms' orbitals, made orthogonal by Löwdin's method, and our own script averages over energy, so counts and shares are approximate.", "A shell's centre is the mean energy of the middle 80% of its filled states, over all its element's atoms, and its marks are the means around their 10% and 90% points. Its count includes its share of the bonds, so a formally empty shell has one too.", "In our tests against measurement (in arXiv:1505.05245 and arXiv:2007.11150), r²SCAN put the d states of Zn and Cd 1.6 to 3.2 eV too high.", "Energies are from the Fermi level, and states are counted down to −12 eV, or −17 for Cd 4d, In 5s, In 5p, Sn 5s and Sn 5p. A shell may have gaps between its marks, so its centre is a mean and needn't be a level. Weight in a distant band can pull a mark far out, and the centre too.", "Densities of states are of both spins, and are converged to about 5%, except beside narrow peaks and in dips. Those at the Fermi level are averaged over about 0.1 eV, so beside a steep edge they take in its tail.", "The rest of the states lies in shells that aren't named, such as most elements' outer s, or in no orbital, as between the atoms. Most metals' empty p shells aren't projected on, so their neighbours' counts and shares take in part of that weight.", "These states are calculated without spin–orbit coupling, which would split In 5p and Sn 5p."], "values": {"filled_shells": {"Pd 4d": {"electrons_per_atom": 9.5, "centre_eV": -3.27, "lower_mark_eV": -4.5, "upper_mark_eV": -2.1}, "Cd 4d": {"electrons_per_atom": 10.0, "centre_eV": -9.3, "lower_mark_eV": -9.5, "upper_mark_eV": -9.1}, "In 5s": {"electrons_per_atom": 1.3, "centre_eV": -5.95, "lower_mark_eV": -8.4, "upper_mark_eV": -1.7}, "In 5p": {"electrons_per_atom": 2.9, "centre_eV": -2.73, "lower_mark_eV": -5.9, "upper_mark_eV": -0.5}, "Sn 5s": {"electrons_per_atom": 1.5, "centre_eV": -7.8, "lower_mark_eV": -9.8, "upper_mark_eV": -2.6}, "Sn 5p": {"electrons_per_atom": 3.4, "centre_eV": -3.04, "lower_mark_eV": -5.9, "upper_mark_eV": -0.6}}, "states_at_the_fermi_level_per_eV_per_atom": 0.26, "mean_states_per_eV_per_atom_in_ranges_from_the_fermi_level": {"−1.5 to 0 eV": 0.34, "−0.3 to 0 eV": 0.28, "0 to 0.3 eV": 0.25, "0 to 1.5 eV": 0.23}, "shares_at_the_fermi_level_percent": {"In 5p": 26, "Sn 5p": 26, "Pd 4d": 17, "In 5s": 3, "Sn 5s": 3, "Cd 4d": 1, "the rest": 24}, "states_at_the_fermi_level_per_eV_per_atom_of_its_element": {"Pd 4d": 0.17, "Cd 4d": 0.009, "In 5s": 0.07, "In 5p": 0.53, "Sn 5s": 0.06, "Sn 5p": 0.53}}, "structure": {"cell": {"a": 4.623, "c": 6.482}, "sites": [["Li", "2g", 0, 0.5, 0.2494], ["Pd", "2g", 0, 0.5, 0.7463], ["Cd", "1a", 0, 0, 0], ["Cd", "1c", 0.5, 0.5, 0.5], ["In", "1b", 0.5, 0.5, 0], ["Sn", "1d", 0, 0, 0.5]], "relaxed_in": "r²SCAN", "starting_structure": "a calculated one from the Open Quantum Materials Database"}, "ground_state": {"method": "r²SCAN", "program": "our DFT code", "energy_above_hull_meV_per_atom": 0, "magnetic_order": "none"}, "notes_on_the_results": {"notes": ["Within 1.5 eV of the Fermi level the density of states, per eV and atom and averaged over about 0.1 eV, is highest (0.41) at −1.35 eV. Within 1.5 eV of the Fermi level it is lowest (0.20) at +0.80 eV."]}, "run_times": {"this_property": ["Our DFT code, r²SCAN single point with density of states (8 atoms, 384 k-points, 1,960-point k-mesh for the density of states): 88 s on 4 vCPUs (Intel Xeon)."]}}